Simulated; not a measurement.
{"formula": "Ti4NbS8", "space_group": "R-3m", "property": "band gap", "method": {"name": "HSE06, without phonons or spin–orbit coupling", "program": "dft", "known_error": "In our tests HSE06 left no gap in two magnets that are measured to have one of about 1 eV or more."}, "notes": ["The calculation keeps the crystal's symmetry, so it could miss a gap that needs orbitals or charges to order, or atoms to pair.", "An atomic sphere holds only a third to three quarters of a 4d or 5d ion's spin."], "caution": "Some of these results are doubtful; see the notes after them.", "values": {"band_gap_eV": 0.0, "sizes_of_the_largest_moments_within_atomic_spheres_μB": {"Ti": 0.66, "Nb": 0.29}}, "structure": {"cell": {"a": 6.903, "c": 17.106}, "sites": [["Ti", "3a", 0, 0, 0], ["Ti", "9e", 0.5, 0, 0], ["Nb", "3b", 0, 0, 0.5], ["S", "6c", 0, 0, 0.2535], ["S", "18h", 0.1638, 0.8362, 0.0841]], "relaxed_in": "r²SCAN", "starting_structure": "a calculated one from the Alexandria database"}, "ground_state": {"method": "r²SCAN", "program": "dft", "energy_above_hull_meV_per_atom": 63, "band_gap_eV": 0.0, "magnetic_order": "ferromagnetic", "kind_of_order_is_decided_in_this_method": false}, "notes_on_the_results": {"notes": ["Neither spin has a gap at the Fermi level in HSE06.", "HSE06's state is the lower of two that were found with the d or f orbitals filled differently, by 2 meV per atom.", "HSE06's run for the gap ends with other moments than the ground state's: the moment on one Ti goes from 0.06 to 0.66 μB and some moments are opposed to the others.", "The remaining notes are on the crystal's structure and ground state.", "The magnetic order is undecided, since the lowest states are too close to rank with confidence. DFT often gives a metal weak moments that the real one lacks, so this one's may not be real."]}, "run_times": {"this_property": ["HSE06 single point with band energies, 2 runs (13 atoms, 4×4×4 k-mesh, bands at 5 k-points, spin-polarised): 87 s to 2.1 min each on 16 vCPUs (AMD EPYC).", "PBEsol+U single point, 5 runs (13 atoms, 16 k-points, spin-polarised): 11 to 60 s each on 4 vCPUs (AMD EPYC), summing to 2.5 min.", "PBEsol+U search for the lowest filling of the orbitals (13 atoms, 16 k-points, spin-polarised, light settings): 3.1 min on 4 vCPUs (AMD EPYC).", "PBEsol+U single point, 4 runs (13 atoms, 16 k-points, spin-polarised): 10 to 13 s each on 4 vCPUs (AMD EPYC), summing to 46 s.", "Together these used 83 vCPU-minutes."]}}